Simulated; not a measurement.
{"formula": "LaNiSb", "space_group": "P-6m2", "property": "optical response and colour of a metal", "method": {"name": "r²SCAN", "program": "dft", "known_error": "In our tests on 21 metals, its reflectance near 633 nm missed the measured one by 4 percentage points in the median, but by 19 to 28 in copper, TiN and AuAl₂, and in an earlier test by 38 in VN."}, "notes": ["The spectrum is that of independent particles, without local fields or spin–orbit coupling. The free electrons' damping isn't calculated, but taken as 0.1 eV. The transitions between bands are smeared by 0.1 eV, and their lifetimes, which would smooth peaks and dips, are left out.", "A reflectance is a flat surface's at normal incidence, and the colour is that of its mirror reflection in daylight. They and ε are means over polarisations. The film is free-standing and has that mean ε, and the sunlight is AM1.5G. The sphere is far smaller than the wavelength, and a value for a range is a mean over photon energy. The dip is the lowest clear local minimum from 390 to 750 nm, and its place is only rough.", "r²SCAN misplaces the f levels of La, so the transitions from or to them are unreliable.", "The lowest plasmon is taken as the first energy at which ε₁ rises through zero with an ε₂ under 2, or under 5 if that zero is sharp. The strongest peak of energy loss can lie far higher. Over 8 eV ε₁ often grazes zero, so the plasmon can be many eV wide, and another zero could have counted. Its energy hasn't been tested against measurement."], "caution": "The crystal's structure or ground state is in some doubt; see the notes after the results.", "structure": {"cell": {"a": 4.386, "c": 4.303}, "sites": [["La", "1a", 0, 0, 0], ["Ni", "1d", "1/3", "2/3", 0.5], ["Sb", "1f", "2/3", "1/3", 0.5]], "relaxed_in": "r²SCAN", "starting_structure": "a guess, made by putting other elements into another crystal's structure, and relaxing or resizing it with learned potentials"}, "values": {"unscreened_plasma_energy_of_free_electrons_eV": 2.36, "least_unscreened_plasma_energy_over_polarisations_eV": 2.03, "polarisation_of_plasmon_and_onset": "across c", "lowest_plasmon_eV": 12.59, "interband_onset_eV": null, "reflectance_percent": {"450 nm": 34, "550 nm": 40, "633 nm": 39, "650 nm": 40}, "permittivity_at_633_nm": {"ε1": 4.6, "ε2": 11}, "dip_in_reflectance": {"wavelength_nm": 440, "reflectance_percent": 34}, "interband_ε2": {"0.5 eV": 4.9, "0.75 eV": 4.9, "1 eV": 31, "1.25 eV": 27, "1.5 eV": 20, "2 eV": 11, "3 eV": 9.0, "5 eV": 11}, "colour_CIELAB": {"L*": 69, "a*": -1, "b*": 5, "C*": 6}, "sunlight_absorbed_by_an_opaque_piece_percent": 55, "daylight_through_a_10_nm_film_percent": 37, "width_of_hyperbolic_range_eV": 0.0, "absorption_of_a_small_sphere_in_water_um2_per_um3": {"400 to 700 nm": 16, "700 to 1350 nm": 6.2}, "mean_interband_ε2_from_800_to_2500_nm": 18}, "ground_state": {"method": "r²SCAN", "program": "dft", "energy_above_hull_meV_per_atom": 69, "magnetic_order": "none"}, "notes_on_the_results": {"notes": ["The free electrons' plasma energy is 2.36 eV (2.5 across c and 2.0 along c). The plasmon is given for light polarised across c, where the crystal conducts best. That polarisation's ε₁ first rises through zero at 0.55 eV, but with an ε₂ of 7.5 that is too damped to count as a plasmon. The lowest zero that is sharp, or has little loss, is the plasmon at 12.59 eV.", "Up to 8 eV, the mean ε₂ of the transitions between bands has local peaks of 30 at 1.1 eV, 12 at 3.4 eV, 11 at 4.9 eV and 9.3 at 6.5 eV. For light polarised across c, the ε₂ of the transitions between bands is already over 1 at 0.3 eV, the lowest energy that is looked at, so no onset is given. A clear window, in which it stays under 1 just above the plasmon, is looked for only where the plasmon lies under 5 eV.", "The absorption of a small sphere of it in water has no strong, clear peak between 0.5 and 5 eV, but rises to 40 μm² per μm³ by 5 eV. The sphere's plasmon needs ε₁ near −3.5 and a small ε₂.", "From 5.90 eV to 6.44 eV, ε₁ is negative for one polarisation and positive for another, and that is the widest of several such stretches. But to count as hyperbolic it has to be larger in size than ε₂ in both, and no such range is 0.05 eV wide. Within that stretch it comes nearest at 5.97 eV, where ε is 0.48 + 5.0i across c and −0.64 + 7.1i along c.", "The remaining notes are on the crystal's structure and ground state.", "Another structure of this formula, one from the Materials Project in space group P6_3/mmc, lies 15 meV per atom below the crystal."]}, "run_times": {"this_property": ["r²SCAN single point with independent-particle optics (3 atoms, 10×10×10 k-mesh, 61 bands, k·p interpolation between the k-points): 45 s on 4 vCPUs (Intel Xeon)."]}}